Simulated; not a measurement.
{"formula": "K4Mn3Cl10", "space_group": "I4/mmm", "property": "refractive index and optical absorption", "method": {"name": "r²SCAN+U+rVV10 by independent particles, moved to HSE06's gap, without excitons, local fields, phonons or spin–orbit coupling", "program": "dft", "known_error": "We have no test on magnets, and in our tests on 54 other crystals with direct gaps over 1.2 eV, it missed the refractive index measured below the gap by 3% on average."}, "notes": ["In a magnet one shift for all transitions is crude, and those within an ion's own shell, which colour many such crystals, are missing.", "The onsets share the error of HSE06's gap. We have no test on such salts of divalent manganese, and in our tests on ten ionic halides without moments, to which it gave 4 to 6 eV, HSE06 was 1.1 to 2.6 eV narrower than the measured band gap.", "The remaining notes are on the crystal's structure and ground state.", "In our tests on five chlorides and bromides, the gap in r²SCAN with a U was up to 1.5 eV too narrow.", "r²SCAN+U+rVV10 can choose the wrong magnetic order, or give one to a crystal that really has none."], "structure": {"cell": {"a": 5.002, "c": 35.308}, "sites": [["K", "4e", 0, 0, 0.3], ["K", "4e", 0, 0, 0.4315], ["Mn", "2a", 0, 0, 0], ["Mn", "4e", 0, 0, 0.1436], ["Cl", "4c", 0, 0.5, 0], ["Cl", "4e", 0, 0, 0.0709], ["Cl", "4e", 0, 0, 0.2134], ["Cl", "8g", 0, 0.5, 0.1397]], "relaxed_in": "r²SCAN+U+rVV10 (U = 1.7 eV on Mn)", "starting_structure": "a calculated one from the Alexandria database"}, "values": {"refractive_index_at_long_wavelengths": 1.7, "electronic_permittivity": 2.89, "refractive_index_at_589_nm": 1.73, "refractive_index_at_589_nm_by_polarisation": {"across c": 1.73, "along c": 1.72}, "birefringence_at_long_wavelengths": 0.003, "birefringence_at_589_nm": 0.004, "abbe_number": 39, "onset_of_direct_absorption_at_1_per_μm_eV": 5.66, "onset_above_band_gap_eV": 0.22, "onset_of_direct_absorption_at_10_per_μm_eV": 5.79, "direct_absorption_at_589_nm_per_μm": 0, "efficiency_of_an_ideal_solar_cell_0.5_μm_thick_by_direct_absorption_percent": 0.0}, "ground_state": {"method": "r²SCAN+U+rVV10", "program": "dft", "energy_above_hull_meV_per_atom": 21, "magnetic_order": "antiferromagnetic"}, "notes_on_the_results": {"notes": ["Every transition is moved up by 0.86 eV, which makes the least direct gap 5.59 eV, as in HSE06. The band gap in HSE06 is 5.44 eV, and without phonons nothing is absorbed between the two.", "The transition across r²SCAN+U+rVV10's least direct gap is weak: its Kane energy 2|p|²/m is 0.10 eV, as a mean over polarisations (0.00 across c and 0.31 along c). The first transition at that point whose mean Kane energy is 1 eV or more lies 0.98 eV higher.", "Some polarisation reaches 1 per μm at 5.61 eV, and at 5.70 eV all of them do, a spread of 0.09 eV. By axis, it is first reached at 5.70 eV across c and 5.61 eV along c.", "Up to 13 eV, the mean ε₂, smoothed by 0.1 eV, has peaks of 0.91 at 5.9 eV, 3.2 at 7.0 eV, 3.8 at 10.2 eV and 3.6 at 11.0 eV."]}, "run_times": {"this_property": ["HSE06 single point with band energies (34 atoms, 9 k-points, bands at 7 k-points, spin-polarised): 63 s on 32 vCPUs (AMD EPYC).", "r²SCAN+U+rVV10 single point with independent-particle optics (34 atoms, 60 k-points, 340 bands, k·p interpolation between the k-points, spin-polarised): 2.3 min on 16 vCPUs (AMD EPYC).", "r²SCAN+U+rVV10 single point with independent-particle optics (34 atoms, 60 k-points, 1 k-point for the optics, 119 empty bands, spin-polarised): 64 s on 16 vCPUs (AMD EPYC).", "Together these used 87 vCPU-minutes."]}}